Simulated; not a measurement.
{"formula": "Sc3InS6", "space_group": "R3", "property": "lattice thermal conductivity", "of": {"temperature_K": 600}, "method": {"name": "the phonons' Boltzmann equation with three-phonon, four-phonon and isotope scattering, and wave-like tunnelling between branches, on forces from r²SCAN", "program": "The DFT code, phono3py 4.13 and FourPhonon 1.3, with our own scripts for the force constants", "known_error": "In our test of r²SCAN near 300 K on 7 crystals with such strongly damped phonons, it was typically a factor of 1.4 from the measured value, and mostly too low."}, "notes": ["The crystal is taken as perfectly ordered, and any mixing of its elements on one kind of site, as in a solid solution, would usually lower the conductivity, and greatly if their masses differ widely.", "The conductivity is a mean over directions, for the perfect lattice as it is at 0 K, whether or not that survives to this temperature.", "The force constants were fitted to the forces in 142 randomly displaced supercells, with Born charges found by perturbation theory with r²SCAN.", "The strongest bonds set the cubic forces' share, which says little of a loosely held atom.", "The carriers' medians are weighted by the heat that each mode carries, and that of the free path needn't be the product of the other two. These medians follow whichever modes still carry the heat, so more scattering can raise them.", "Branches are counted from the lowest at each wavevector.", "The phonons' mesh has 1,089 wavevectors, and a listed mode's share of the heat is that of all its equivalent wavevectors together. The modes nearest Γ also stand for the longer waves that the mesh misses, so their shares, and those of the lowest frequencies, depend on the mesh.", "Tunnelling between branches is in the conductivity, and is left out of the shares of the heat and of the medians.", "The grains' walls are taken to scatter every phonon. The values by axis within one grain have the bulk crystal's tunnelling.", "An element's sites are numbered in the order in which the structure lists them.", "Wavevectors q are in the reciprocal axes of the conventional cell.", "The remaining notes are on the crystal's structure and ground state.", "The gap in r²SCAN is typically 20 to 30% too narrow, by our tests."], "caution": "Some of these results are doubtful; see the notes after them.", "values": {"conductivity_W_per_m_K": 1.6, "conductivity_by_axis_W_per_m_K": {"a": 1.5, "b": 1.5, "c": 1.7}, "isotopically_pure_conductivity_W_per_m_K": 1.6, "conductivity_in_100_nm_grains_W_per_m_K": 1.3, "conductivity_by_axis_within_one_100_nm_grain_W_per_m_K": {"a": 1.2, "b": 1.2, "c": 1.4}, "frequency_below_which_heat_is_carried_in_100_nm_grains_cm-1": {"50%": 53, "90%": 196}, "percent_of_heat_by_the_lowest_three_branches_in_100_nm_grains": 72, "lattice_thermal_diffusivity_mm2_per_s": 0.84, "isochoric_heat_capacity_MJ_per_m3_K": 1.88, "heat_carriers": {"median_free_path_nm": 20, "median_speed_km_per_s": 2.9, "median_lifetime_ps": 5.5, "percent_of_heat_capacity_that_carries_half_the_heat": 0.36}, "frequency_below_which_heat_is_carried_cm-1": {"50%": 46, "90%": 165}, "percent_of_heat_by_frequency_cm-1": {"0 to 25": 9, "25 to 50": 48, "50 to 75": 21, "75 to 100": 2, "100 to 125": 4, "125 to 150": 6, "150 to 175": 2, "175 to 200": 2, "200 to 225": 1, "225 to 250": 2, "over 250": 4}, "percent_of_heat_by_branch": {"1": 24, "2": 27, "3": 28, "4": 1, "5": 1, "6": 2, "7 to 30": 17}, "modes_that_carry_the_most_heat": [{"branch": 3, "at": "q = (1/11, 0, 0)", "equivalent_wavevectors": 6, "frequency_cm-1": 33, "speed_km_per_s": 6.0, "lifetime_ps": 20, "percent_of_heat": 10.5}, {"branch": 3, "at": "q = (0, 0, 1/3)", "equivalent_wavevectors": 2, "frequency_cm-1": 38, "speed_km_per_s": 5.8, "lifetime_ps": 20, "percent_of_heat": 4.6}, {"branch": 2, "at": "q = (0, 1/11, 1/3)", "equivalent_wavevectors": 6, "frequency_cm-1": 27, "speed_km_per_s": 3.1, "lifetime_ps": 29, "percent_of_heat": 4.2}, {"branch": 2, "at": "q = (1/11, 0, 0)", "equivalent_wavevectors": 6, "frequency_cm-1": 18, "speed_km_per_s": 3.3, "lifetime_ps": 26, "percent_of_heat": 4.2}, {"branch": 3, "at": "q = (1/11, 0, 1/3)", "equivalent_wavevectors": 6, "frequency_cm-1": 50, "speed_km_per_s": 5.5, "lifetime_ps": 6.8, "percent_of_heat": 3.1}, {"branch": 1, "at": "q = (1/11, 0, 0)", "equivalent_wavevectors": 6, "frequency_cm-1": 16, "speed_km_per_s": 2.9, "lifetime_ps": 22, "percent_of_heat": 2.8}, {"branch": 1, "at": "q = (1/11, 0, 1/3)", "equivalent_wavevectors": 6, "frequency_cm-1": 26, "speed_km_per_s": 3.0, "lifetime_ps": 17, "percent_of_heat": 2.3}, {"branch": 1, "at": "q = (0, 1/11, 1/3)", "equivalent_wavevectors": 6, "frequency_cm-1": 25, "speed_km_per_s": 3.0, "lifetime_ps": 18, "percent_of_heat": 2.3}], "heat_capacity_weighted_anharmonic_linewidth_percent_of_frequency": 5.1, "cubic_forces_at_classical_thermal_displacements_percent_of_harmonic": 27, "four_phonon_percent_of_heat_carrying_phonons_scattering": 12, "tunnelling_percent_of_conductivity": 27}, "structure": {"cell": {"a": 6.495, "c": 17.626}, "sites": [["Sc", "3a", 0, 0, 0], ["Sc", "3a", 0, 0, 0.1958], ["Sc", "3a", 0, 0, 0.5049], ["In", "3a", 0, 0, 0.7017], ["S", "9b", 0.0015, 0.69, 0.5972], ["S", "9b", 0.0107, 0.3102, 0.0975]], "relaxed_in": "r²SCAN", "starting_structure": "a calculated one from the Alexandria database"}, "ground_state": {"method": "r²SCAN", "program": "dft", "energy_above_hull_meV_per_atom": 45, "magnetic_order": "none"}, "notes_on_the_results": {"notes": ["The conductivity would be 10% higher without four-phonon scattering, and unchanged in the relaxation-time approximation.", "Our own correction for the longest sound waves, which phono3py's mesh samples poorly, gives 12% of the conductivity.", "Tunnelling isn't calculated again for the mean values without four-phonon scattering, with one isotope of each element and in grains, but is held at 0.42 W/(m K).", "By the fitted force constants, the lowest optical mode at Γ is 92 cm⁻¹, moving the atoms mostly along c, with 57% of its kinetic energy on In, 22% on Sc (17% on Sc1) and 21% on S (17% on S2); and the lowest mode of the waves that double the cell, at q = (0, 1/2, 1), is 63 cm⁻¹, with 59% of its kinetic energy on In, 26% on S (14% on S1 and 12% on S2) and 16% on Sc.", "At 600 K its phonons are strongly damped. Heat then also shifts their frequencies, which is left out, and can change the value by a third or more.", "A separate calculation of its harmonic spectrum, by frozen waves, found no imaginary mode at its own wavevectors."]}, "run_times": {"this_property": ["Drawing of randomly displaced supercells: 1 s on 4 vCPUs (Intel Xeon).", "r²SCAN single point, 64 runs: from 8 s (30 atoms, 9 k-points) to 85 s (40 atoms, 12 k-points) on 4 vCPUs, summing to 29 min.", "r²SCAN single point, 81 runs: from 6 s (50 atoms, 6 k-points) to 21 s (50 atoms, 9 k-points) on 16 vCPUs, summing to 15 min.", "r²SCAN single point (50 atoms, 12 k-points): 3 s on one H100 GPU.", "r²SCAN DFPT permittivity and Born charges with their ground state (10 atoms, 81 k-points, further k-points of its own for the field's response): 45 s on 4 vCPUs (Intel Xeon Platinum 8175M).", "phono3py and FourPhonon, phonon Boltzmann transport with three-phonon scattering and randomly sampled four-phonon processes, after a fit of force constants to given forces (10 atoms, 1,089 three-phonon q-points): 3.2 min on 16 vCPUs (AMD EPYC).", "Together these used 6.8 vCPU-hours and 3 s of an H100."]}}